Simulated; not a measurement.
{"formula": "MnPd9Al2", "space_group": "P4/mmm", "property": "magnetocrystalline anisotropy and orbital moments", "method": {"name": "r²SCAN with spin–orbit coupling, in the projected form, by second variation, summed by tetrahedra", "program": "dft", "known_error": "On 20 ferromagnetic metals in our tests, given their measured structures and orders, it had the measured easy direction for 16 and the anisotropy constant within a factor of two for 10, but another order can reverse its sign. r²SCAN has no unique form for spins that can tilt. On 60 random magnets with small cells, in the DFT code but with smearing, older PAW data and coarser k-meshes, the spin–orbit part in its multicollinear form, which we trust less, differed from the projected form's by a median of 21%, and had the other sign for 6. In the projected form, second variation came within 10% of self-consistent runs for 56 of the 58 of those that had both."}, "notes": ["The anisotropy is for 0 K, and includes the dipolar energy. We haven't tested the orbital moments against measurements.", "An element's sites are numbered as they come in the structure.", "The remaining notes are on the crystal's structure and ground state.", "r²SCAN can give a metal moments that are too large, or that the real one lacks, and can choose the wrong order."], "caution": "Some of these results are doubtful; see the notes after them.", "values": {"anisotropy_constant_MJ_per_m3": -0.03, "anisotropy_energy_meV_per_magnetic_atom": -0.032, "easy_plane_at_right_angles_to": "c", "direction_is_clear_of_the_k_point_error": false, "spin_magnetisation_T": 0.29, "orbital_moments_μB": {"spins along c": {"Mn": 0.013, "Pd1": 0.007, "Pd2": 0.002, "Pd4": 0.004}, "spins along a": {"Mn": 0.014, "Pd1": 0.008, "Pd2": 0.003, "Pd4": 0.0}}}, "structure": {"cell": {"a": 3.897, "c": 11.545}, "sites": [["Mn", "1a", 0, 0, 0], ["Pd", "1c", 0.5, 0.5, 0], ["Pd", "2e", 0, 0.5, 0.5], ["Pd", "2h", 0.5, 0.5, 0.3343], ["Pd", "4i", 0, 0.5, 0.1699], ["Al", "2g", 0, 0, 0.3346]], "relaxed_in": "r²SCAN", "starting_structure": "a calculated one, made by putting other elements into a structure from the Materials Project or the Crystallography Open Database and relaxing it with the learned potential PET-OMat"}, "ground_state": {"method": "r²SCAN", "program": "dft", "energy_above_hull_meV_per_atom": 34, "magnetic_order": "ferromagnetic", "kind_of_order_is_decided_in_this_method": false}, "notes_on_the_results": {"notes": ["Spin–orbit coupling is added to the collinear state by second variation. In r²SCAN the spin moments within atomic spheres are Mn 4.14, Pd1 0.13, Pd4 0.05 μB.", "The spins come out lying in the plane at right angles to c. Along c they cost 0.0325 meV per magnetic atom more, so K = −0.0297 MJ/m³, to within about 0.0201 from the k-points and how they are summed. K is too near its error, so which direction is easier isn't settled.", "In meV per magnetic atom, the energy along a less that along c is made of +0.041 from spin–orbit coupling in second variation with smearing, +0.009 from removing the smearing and −0.082 from the dipolar fields between the atoms (without a sample's shape). Half the change in each element's spin–orbit energy is Mn +0.032, Pd +0.001, Al +0.000. That splits what two elements cause together equally between them, and would add up to the first part if second order were exact.", "Orbital moments are means over a site's atoms, projected on orthogonalised (Löwdin) atomic orbitals, in second variation, and positive where parallel to the atom's spin.", "The anisotropy field 2|K|/M would be 0.258 T, but no field, magnetic hardness or energy product is given as a value, since K's sign isn't settled.", "The dipolar part is summed over the spin density of the run without spin–orbit coupling. It leaves out each atom's field on itself, taking an atom to be all the points that lie nearest to it.", "In its projected form, r²SCAN sees the spin density only along the direction that is being tested, so a tilt of the spins away from that direction has no exchange field.", "The finest k-mesh has 2,304 points. The directions' energies are summed on it by tetrahedra, which have no smearing but converge more slowly with the k-mesh. The density, the spin and orbital moments and the elements' shares have a Gaussian smearing of 0.1 eV. The PAW data and the cutoff, of 528 eV, are the defaults of the DFT code.", "The remaining notes are on the crystal's structure and ground state.", "The magnetic order is undecided, since the lowest states are too close to rank with confidence."]}, "run_times": {"this_property": ["r²SCAN single point (12 atoms, 288 k-points, spin-polarised): 40 s on 4 vCPUs (Intel Xeon).", "NumPy and SciPy, dipolar sum over the spin density: 9 s on 4 vCPUs (Intel Xeon).", "r²SCAN single point with force-theorem magnetic anisotropy, continued from the converged state (12 atoms, 288 k-points, 2,304-point k-mesh for the non-self-consistent bands, spin-polarised): 5.6 min on 4 vCPUs (Intel Xeon).", "Together these used 26 vCPU-minutes."]}}